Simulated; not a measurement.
{"formula": "Ba3Bi2S7", "space_group": "C2/m", "property": "refractive index and optical absorption", "method": {"name": "r²SCAN+rVV10 by independent particles, moved to HSE06's gap, without excitons, local fields, phonons or spin–orbit coupling", "program": "dft", "known_error": "In our tests on 54 crystals with direct gaps over 1.2 eV, it missed the refractive index measured below the gap by 3% on average, while Abbe numbers were about a quarter too high, and absorption near the edge was often only half the measured."}, "notes": ["If p, d or f levels of Bi form a band edge, spin–orbit coupling mixes them, which can brighten a weak or forbidden transition, though not one that parity forbids.", "The onsets share the error of HSE06's gap. In our tests on 150 semiconductors to which it gave 1 to 4 eV, HSE06 missed the measured gap by 0.3 eV on average, and was up to about 1 eV too narrow in ionic ones.", "Coordinates of k are in the reciprocal axes of the conventional cell."], "caution": "Some of these results are doubtful; see the notes after them.", "structure": {"cell": {"a": 13.105, "b": 12.35, "c": 9.249, "beta": 112.06}, "sites": [["Ba", "4i", 0.0623, 0, 0.2373], ["Ba", "8j", 0.1788, 0.2441, 0.7026], ["Bi", "4g", 0, 0.2833, 0], ["Bi", "4i", 0.4362, 0, 0.6674], ["S", "4i", 0.1245, 0, 0.6086], ["S", "4i", 0.279, 0, 0.7893], ["S", "4i", 0.3324, 0, 0.379], ["S", "8j", 0.0771, 0.2709, 0.3312], ["S", "8j", 0.1409, 0.1445, 0.0032]], "relaxed_in": "r²SCAN+rVV10", "starting_structure": "a guess, made by putting other elements into another crystal's structure, and relaxing or resizing it with learned potentials"}, "values": {"refractive_index_at_long_wavelengths": 2.48, "electronic_permittivity": 6.13, "refractive_index_at_589_nm": 2.68, "refractive_index_at_589_nm_by_polarisation": {"along b": 2.67, "nearly perpendicular to the bc plane": 2.68, "at 9° from c": 2.7}, "birefringence_at_long_wavelengths": 0.038, "birefringence_at_589_nm": 0.034, "abbe_number": null, "onset_of_direct_absorption_at_1_per_μm_eV": 2.56, "onset_above_band_gap_eV": 0.13, "onset_of_direct_absorption_at_10_per_μm_eV": 3.18, "direct_absorption_at_589_nm_per_μm": 0, "efficiency_of_an_ideal_solar_cell_0.5_μm_thick_by_direct_absorption_percent": 10.7}, "ground_state": {"method": "r²SCAN+rVV10", "program": "dft", "energy_above_hull_meV_per_atom": 0, "magnetic_order": "none"}, "notes_on_the_results": {"notes": ["Every transition is moved up by 0.61 eV, which makes the least direct gap 2.54 eV, as in HSE06. The band gap in HSE06 is 2.43 eV, and without phonons nothing is absorbed between the two.", "The transition across r²SCAN+rVV10's least direct gap, at a point near k = (0.74, 0, −0.12), is weak: its Kane energy 2|p|²/m is 0.09 eV, as a mean over polarisations. The first transition at that point whose mean Kane energy is 1 eV or more lies 1.66 eV higher.", "The polarisations' onsets lie close together: their spread, from where one reaches 1 per μm to where all do, is 0.07 eV.", "Up to 10 eV, the mean ε₂, smoothed by 0.1 eV, has peaks of 11 at 5.0 eV and 7.2 at 6.8 eV.", "The mean index rises by 0.2994 from 656 to 486 nm, for an Abbe number of 5.6, which doesn't count, since the crystal absorbs at or near those wavelengths.", "Sunlight (AM1.5G) offers 7.2 mA/cm² above the band gap of 2.43 eV, of which a film 500 nm thick on a mirror, with no reflection at its front, absorbs 5.5 by direct transitions. With only the radiative loss of a perfect absorber with that gap, a film's efficiency would be 10.7%.", "Spin–orbit coupling, which is left out, narrows the least direct gap by 0.12 eV, and may move the onsets by as much.", "The remaining notes are on the crystal's structure and ground state.", "The crystal's relaxation began in space group C2/c with 48 atoms in the primitive cell, and ended within 0.03 Å of the higher symmetry of space group C2/m.", "Spin–orbit coupling narrows the gap in r²SCAN+rVV10 little, if at all. In our tests on such compounds of Pb, Bi or Po, that gap was typically 20 to 30% narrower than HSE06's, which may itself be too wide."]}, "run_times": {"this_property": ["HSE06 single point with band energies (24 atoms, 12 k-points, bands at 8 k-points): 37 s on 32 vCPUs (AMD EPYC).", "r²SCAN+rVV10 single point with independent-particle optics (24 atoms, 3×3×3 k-mesh, 254 bands, k·p interpolation between the k-points): 51 s on 16 vCPUs (AMD EPYC).", "r²SCAN+rVV10 single point with independent-particle optics (24 atoms, 3×3×3 k-mesh, 1 k-point for the optics, 75 empty bands): 29 s on 16 vCPUs (AMD EPYC).", "Together these used 41 vCPU-minutes."]}}